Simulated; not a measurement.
{"formula": "TmIr2", "space_group": "Fd-3m", "property": "Bader charges", "method": {"name": "r²SCAN, with Bader's analysis of the density", "program": "our DFT code", "known_error": "In our tests on ten compounds of lanthanides with 4f in the core, our DFT code's charge on the lanthanide was 0.03 to 0.08 e higher than VASP's, and no other element's differed by more."}, "notes": ["A Bader charge is not an oxidation state: in a salt it's usually smaller, and in an alloy it also counts how the atoms share the space.", "Our own script averages the atoms' charges, and gives any maximum of the density on a bond between two like atoms of a non-metal or metalloid to those atoms.", "Electrons between the atoms, as in an electride, count as an atom's unless the density has a maximum there.", "The values leave out spin–orbit coupling.", "The remaining notes are on the crystal's structure and ground state.", "A real form can lie above another if it is made at high pressure or temperature. DFT can also misrank two forms, as r²SCAN puts rutile above anatase, and hcp Co above bcc.", "Tm is calculated as trivalent, with its 4f electrons held in the core, so their moment and levels are left out. Its PAW file is pslibrary's, regenerated with an added f projector that was set by agreement with VASP.", "The ground state's values with spin–orbit coupling are our DFT code's without it, plus the changes that VASP finds in r²SCAN, since our DFT code can't add it with our PAW files that hold 4f electrons in the core."], "caution": "The crystal's structure or ground state is in some doubt; see the notes after the results.", "values": {"mean_charges_e": {"Tm": 1.67, "Ir": -0.84}, "mean_basin_volumes_Å3": {"Tm": 14.0, "Ir": 19.1}}, "structure": {"origin_choice": 2, "cell": {"a": 7.478}, "sites": [["Tm", "8a", 0.125, 0.125, 0.125], ["Ir", "16d", 0.5, 0.5, 0.5]], "relaxed_in": "r²SCAN", "starting_structure": "a measured one from the Crystallography Open Database"}, "ground_state": {"method": "r²SCAN", "program": "our DFT code", "energy_above_hull_meV_per_atom": 14, "magnetic_order_without_4f_moments": "none"}, "notes_on_the_results": {"notes": ["The remaining notes are on the crystal's structure and ground state.", "The crystal lies 14 meV per atom above another structure of this formula, one from OQMD in space group P6_3/mmc.", "Spin–orbit coupling takes the ground state's density of states at the Fermi level from 0.54 to 0.65 per eV per atom."]}, "run_times": {"this_property": ["Our DFT code, r²SCAN single point with Bader charges (6 atoms, 1,024 k-points): 11 s on 4 vCPUs (AMD EPYC)."]}}